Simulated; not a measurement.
{"subject": "Segregation of Co in place of Si to the coincidence interface of Si-terminated CoSi2(111) with two sheets of graphene", "series": ["Guests in place of Si at the coincidence interface of Si-terminated CoSi2(111) with two sheets of graphene, in which the guest changes", "Co in place of Si at the interfaces of CoSi2 (fluorite), in which the other material or the faces that meet changes"], "method": "Plane-wave PAW r²SCAN+rVV10, at a cutoff of 510 eV, with no spin–orbit coupling, zero-point energy or entropy. The periodic cell has 192 sites and one guest for every 1.10 nm² of the interface, 11.3 Å from its images. Its size is fixed, and its second interface, whose atoms are held, is 13.9 Å away across the CoSi2. The learned potential PET-OMAT proposed forms at the interface from 48 starts. r²SCAN+rVV10 relaxed 5 of those forms, mostly the likeliest to be lowest. The perfect crystal, in a cell of 96 sites, was searched likewise. A guest beside a vacancy wasn't tried, and a large one may lie lower there. Nor was it tried on the sites of the C or inside that, where it may lie lower. Relaxations ran to 0.015 eV/Å, looser than the program's default, on 4 k-points with a Gaussian smearing of 0.25 eV. Each energy is a single point on 27 k-points, at a smearing of 0.15 eV, with a search for lower electronic states, extrapolated to no smearing. In those the program solves a few k-points and interpolates to the rest, which isn't its default, and the search's trials take a coarser mesh. The other cells' meshes are about as dense. The other methods are such single points on r²SCAN+rVV10's lowest structures, scaled to their own volume of CoSi2: rev-vdW-DF2 (390 eV, lengths × 1.0081) and RPBE+D4 (390 eV, lengths × 0.994). Neighbours are an element's atoms up to 1.25 times as far as its nearest. A segregation energy is a form's energy less that of the guest's lowest form in the perfect crystal, so a negative one means that the interface binds it. Whether the guest would dissolve or precipitate isn't tested.", "known_errors": "In our tests on 6 cases at interfaces, twice the area moved the lowest segregation energy by 0.04 eV on average (8% of the mean size, and at most 0.11 eV), and the change in the work of separation by 0.07 eV on average (8% of the mean size, and at most 0.18 eV). Harder searches on other potentials found a form over 0.05 eV lower, in the bulk or at the interface, in none of 20 random cases, and on the faces in 4 of 20. None of those tests had a compound wire or SiO2. ", "lab_check": "Too few measurements could be compared to pass or fail our segregation energies at interfaces. Against the only one, a loosely measured enthalpy at Al's interface with Al₂O₃, r²SCAN bound the guest too weakly, by 57% of the measured size.", "clean_interface": {"method": "r²SCAN+rVV10", "surface_cells_of_wire_and_partner": [3, 7], "angle_between_their_shortest_lattice_vectors_deg": 10.9, "wire_strain_percent": 0, "partner_principal_strains_percent": [0.1, 0.1], "wire_thickness_A": 13.9, "partner_thickness_A": 6.7, "wire_atoms_in_a_full_layer": 27, "wire_atoms_added_at_the_interface": 0, "wires_outer_layers": [{"atoms": 27, "spacing_from_the_partners_first_layer_A": 4.1}], "pairs_across_the_interface": {"Co-C": {"shortest_A": 4.15}, "Si-C": {"shortest_A": 3.4}}, "a_layer_of_the_wire": "It has 3 planes, over which its values are means. The outermost plane is 3.41 Å from the partner's first layer.", "work_of_separation_J_m2": 0.4, "work_of_parting_one_layer_within_the_wire_J_m2": 3.67, "found_by": "learned potentials' searches over translations and the number of the wire's formula units, with the lowest forms relaxed in r²SCAN+rVV10. The orientation and termination were chosen, and the interface was kept sharp."}, "in_the_perfect_crystal": [{"form": "in place of Si", "r²SCAN+rVV10": {"site_without_the_guest": {"neighbours": "4 Co at a mean 2.30 Å and 6 Si at a mean 2.65 Å", "Voronoi_volume_A3": 13.4}, "guest_to_neighbours_A": {"Co": [2.27, 2.27, 2.27, 2.27], "Si": [2.67, 2.67, 2.67, 2.67, 2.67, 2.67]}, "guest_Voronoi_volume_A3": 13.4, "largest_move_of_the_host_A": 0.04, "guest_Bader_charge_e": 0.26, "guest_Hirshfeld_moment_muB": 1.72}, "rev-vdW-DF2": {"guest_Hirshfeld_moment_muB": 1.09}, "RPBE+D4": {"guest_Hirshfeld_moment_muB": 1.1}}], "at_the_interface": [{"form": "off its site, 3.9 Å from the plane, with one Si site left empty 2.2 Å away", "such_places_per_nm2": 2.73, "r²SCAN+rVV10": {"site_without_the_guest": {"neighbours": "3 Co at a mean 2.26 Å and 3 Si at a mean 2.59 Å", "Voronoi_volume_A3": 19.1}, "guest_off_that_site_A": 2.19, "guest_to_neighbours_A": {"Si": [2.38, 2.38, 2.38, 2.38, 2.39, 2.39, 2.39], "Co": [2.56, 2.56, 2.56, 2.59, 2.59, 2.59]}, "guest_Voronoi_volume_A3": 10.7, "largest_move_of_the_host_A": 0.11, "guest_Bader_charge_e": -0.18, "guest_Hirshfeld_moment_muB": 0.0, "segregation_energy_eV": -0.92}, "rev-vdW-DF2": {"guest_Hirshfeld_moment_muB": 0.0}, "RPBE+D4": {"guest_Hirshfeld_moment_muB": 0.0}}, {"form": "off its site, 3.9 Å from the plane, with one Si site (the roomiest) left empty 2.2 Å away", "such_places_per_nm2": 2.73, "r²SCAN+rVV10": {"site_without_the_guest": {"neighbours": "3 Co at a mean 2.26 Å and 3 Si at a mean 2.59 Å", "Voronoi_volume_A3": 19.4}, "guest_off_that_site_A": 2.19, "guest_to_neighbours_A": {"Si": [2.38, 2.38, 2.38, 2.38, 2.39, 2.39, 2.39], "Co": [2.56, 2.56, 2.56, 2.59, 2.59, 2.59]}, "guest_Voronoi_volume_A3": 10.7, "largest_move_of_the_host_A": 0.12, "guest_Bader_charge_e": -0.18, "guest_Hirshfeld_moment_muB": 0.0, "segregation_energy_eV": -0.91}}, {"form": "off its site, 3.9 Å from the plane, with one Si site left empty 2.2 Å away", "such_places_per_nm2": 2.73, "r²SCAN+rVV10": {"site_without_the_guest": {"neighbours": "3 Co at a mean 2.27 Å and 3 Si at a mean 2.59 Å", "Voronoi_volume_A3": 19.3}, "guest_off_that_site_A": 2.2, "guest_to_neighbours_A": {"Si": [2.38, 2.38, 2.38, 2.38, 2.39, 2.39, 2.39], "Co": [2.56, 2.56, 2.56, 2.59, 2.59, 2.59]}, "guest_Voronoi_volume_A3": 10.7, "largest_move_of_the_host_A": 0.13, "guest_Bader_charge_e": -0.18, "guest_Hirshfeld_moment_muB": 0.0, "segregation_energy_eV": -0.89}}, {"form": "off its site, 4.0 Å from the plane, with one Si site (the tightest) left empty 2.4 Å away", "such_places_per_nm2": 8.2, "r²SCAN+rVV10": {"site_without_the_guest": {"neighbours": "4 Co at a mean 2.30 Å and 6 Si at a mean 2.62 Å", "Voronoi_volume_A3": 13.1}, "guest_off_that_site_A": 2.38, "guest_to_neighbours_A": {"Si": [2.31, 2.31, 2.39, 2.39, 2.4, 2.4, 2.4], "Co": [2.54, 2.54, 2.57, 2.58, 2.59, 2.59]}, "guest_Voronoi_volume_A3": 10.3, "largest_move_of_the_host_A": 0.27, "guest_Bader_charge_e": -0.27, "guest_Hirshfeld_moment_muB": 0.0, "segregation_energy_eV": -0.04}}, {"form": "off its site, 4.0 Å from the plane, with one Si site left empty 2.3 Å away", "such_places_per_nm2": 8.2, "r²SCAN+rVV10": {"site_without_the_guest": {"neighbours": "4 Co at a mean 2.29 Å and 6 Si at a mean 2.65 Å", "Voronoi_volume_A3": 13.4}, "guest_off_that_site_A": 2.33, "guest_to_neighbours_A": {"Si": [2.32, 2.33, 2.34, 2.34, 2.35, 2.44, 2.44], "Co": [2.51, 2.55, 2.56, 2.56, 2.58, 2.58]}, "guest_Voronoi_volume_A3": 10.2, "largest_move_of_the_host_A": 0.4, "guest_Bader_charge_e": -0.29, "guest_Hirshfeld_moment_muB": 0.0, "segregation_energy_eV": -0.01}}], "lowest_form": {"segregation_energy_eV": {"r²SCAN+rVV10": -0.92, "rev-vdW-DF2": -0.85, "RPBE+D4": -1.42}, "agreement": "The methods agree on the sign. In r²SCAN+rVV10, rev-vdW-DF2 and RPBE+D4 the interface binds the guest. They span 0.57 eV, or 40% of the largest."}, "cohesion": {"method": "The cell is parted between its two materials by 13 Å of vacuum, with a dipole correction, and relaxed. The change in the work of separation is the guest's energy on the faces less that in its lowest form at the interface (Rice and Wang's measure), so a positive one strengthens it and a negative one embrittles it. This is ideal brittle parting, with no plasticity, and it matters only as far as the guest gathers there. r²SCAN+rVV10 relaxed 3 of the potential's forms on the faces. The two materials stay joined at the cell's second interface.", "lab_check": "This sort missed its lab check, of the sign of a guest's effect on adhesion. With the guest in the lowest form that counted on either face, r²SCAN (in some cases r²SCAN+rVV10) had the right sign in 12 of 13 cases where it lowers a measured adhesion, and in 6 of 11 where it raises one (3 of 11 before we found values on oxides' faces unsound, and stopped counting them). With the guest kept on the wire's face those were 9 of 13 and 9 of 11. Most of the measurements are loose, and a bare face can be far more reactive than a real one.", "with_the_guest_on_the_face_of_the_wire": {"form": "2.2 Å beneath the outermost plane of the face of CoSi2, with one Si site left empty 2.2 Å away", "r²SCAN+rVV10": {"site_without_the_guest": {"neighbours": "3 Co at a mean 2.27 Å and 3 Si at a mean 2.60 Å"}, "guest_off_that_site_A": 2.21, "guest_to_neighbours_A": {"Si": [2.37, 2.38, 2.38, 2.38, 2.39, 2.39, 2.39], "Co": [2.56, 2.56, 2.56, 2.59, 2.59, 2.59]}, "guest_Voronoi_volume_A3": 10.7, "largest_move_of_the_host_A": 0.12, "guest_Bader_charge_e": -0.18, "guest_Hirshfeld_moment_muB": 0.0, "change_in_work_function_eV": -0.22, "segregation_energy_eV": -0.95}, "rev-vdW-DF2": {"guest_Hirshfeld_moment_muB": 0.0}, "RPBE+D4": {"guest_Hirshfeld_moment_muB": 0.0}, "change_in_work_of_separation_eV_per_guest": {"r²SCAN+rVV10": -0.03, "rev-vdW-DF2": -0.05, "RPBE+D4": -0.05}, "at_this_coverage": {"r²SCAN+rVV10": {"J_m2": 0.0, "percent_of_the_clean_work": -1.1}}, "agreement": "In r²SCAN+rVV10, rev-vdW-DF2 and RPBE+D4 the value is within 0.05 eV of zero."}, "with_the_guest_on_the_face_of_the_other_material": "No form there counted, so there's no value, though that parting may be the easier one."}, "structure": {"about": "The lowest form at the interface, relaxed in r²SCAN+rVV10, in Å, from the guest outwards. The interface is normal to z.", "cell": [[5.63, 9.751, 0.0], [-11.259, 0.0, 0.0], [0.0, 0.0, 20.642]], "atoms": "Co 0.00 0.00 0.00; Si 0.00 0.00 -2.38; Si -1.93 -1.12 0.82; Si 1.94 -1.12 0.82; Si 0.00 2.24 0.82; Si 0.00 -2.25 -0.81; Si -1.95 1.12 -0.81; Si 1.95 1.13 -0.81; Co 0.00 -2.10 1.46; Co -1.82 1.05 1.46; Co 1.82 1.05 1.46; Co 1.83 -1.06 -1.49; Co -1.83 -1.06 -1.49; Co 0.00 2.12 -1.49; Si -1.86 -3.29 2.14; Si 3.78 0.04 2.14; Si -1.92 3.25 2.15; Si 1.86 -3.29 2.15; Si -3.78 0.03 2.15; Si 1.92 3.25 2.15; Si -3.73 2.15 0.78; Si 3.73 2.15 0.77; Si 0.00 -4.30 0.77; Si 3.74 -2.16 -0.75; Si -3.74 -2.16 -0.75; Si 0.00 4.32 -0.75; Si 1.89 -3.24 -2.27; Si -3.75 -0.01 -2.27; Si -1.89 -3.24 -2.27; Si 3.75 -0.01 -2.27; Si -1.86 3.26 -2.27; Si 1.86 3.26 -2.27; Si -1.87 -1.08 -3.82; Si 1.89 -1.08 -3.82; Si 0.01 2.18 -3.82; Co 0.01 0.01 -4.61; Co 0.00 -4.35 -1.54; Co -3.77 2.17 -1.54; Co 3.77 2.18 -1.54; Co -3.76 -2.17 1.57; Co 3.76 -2.17 1.57; Co 0.00 4.35 1.57; C -1.07 0.93 5.52; C -1.34 -0.47 5.52; C 0.27 1.39 5.52; C -0.26 -1.40 5.52; C 1.34 0.46 5.52; C 1.08 -0.93 5.52; Si 0.01 -2.16 -5.36; Si -1.87 1.09 -5.36; Si 5.63 1.08 -0.77; Si 1.89 1.09 -5.36; Si 3.75 4.33 -0.77; Si -5.63 -1.09 0.79; Si -3.76 -4.33 0.79; Si 0.01 -4.33 -3.84; Si -3.75 2.18 -3.84; Si 3.76 2.18 -3.84; Co -1.87 -3.24 -4.57; Co -3.74 0.00 -4.57; Co 1.89 -3.24 -4.56; Co -1.86 3.26 -4.57; Co 3.76 0.00 -4.57; Co 1.88 3.26 -4.56; Co 5.63 1.10 1.51; Co 3.76 4.33 1.51; Co -5.63 -1.09 -1.52; Co -3.76 -4.33 -1.52; C -2.14 1.85 5.54; C -2.68 -0.93 5.55; C 0.54 2.78 5.55; C -0.53 -2.79 5.54; C 2.68 0.93 5.54; C 2.15 -1.86 5.55; C -3.75 0.00 5.55; C -3.48 1.39 5.55; C 1.88 3.25 5.55; C 2.95 2.32 5.55; C 0.54 -3.72 5.55; C 1.88 -3.25 5.55; C -1.87 3.25 5.56; C -1.87 -3.25 5.56; C -0.53 3.71 5.56; C -2.95 -2.32 5.56; C 3.76 0.00 5.56; C 3.49 -1.40 5.56; Si 5.63 3.25 2.13; Si -5.63 -3.25 2.23; Si 0.01 0.01 -6.88; Si -3.75 -2.16 -5.36; Si -3.75 -4.32 -3.83; Si -5.63 -3.25 -2.28; Si -5.62 -1.08 -3.83; Si 3.76 -2.16 -5.36; Si 5.63 3.25 -2.29; Si 0.01 4.34 -5.36; C -5.09 -0.47 5.57; C 4.29 2.78 5.56; C -2.95 4.18 5.57; C 2.15 4.64 5.57; C -2.14 -4.65 5.57; C 2.95 -4.18 5.57; C -4.29 -2.79 5.57; C 5.10 0.46 5.57; Si -1.87 -3.24 -6.88; Si -3.75 0.01 -6.88; Si 1.88 -3.24 -6.88; Si -1.87 3.26 -6.88; Si 3.76 0.01 -6.88; Si 1.88 3.26 -6.88; Si 5.64 1.08 -5.35; Si 3.75 4.35 -5.35; Co -5.62 -3.24 -4.57; Co 0.01 -2.16 -7.64; Co -1.87 1.09 -7.64; Co 1.89 1.10 -7.64; C 5.37 1.85 5.57; C -5.36 -1.86 5.57; Co 5.64 3.26 -4.59; C 4.56 4.18 5.57; C -4.55 -4.18 5.57; Si -1.87 -1.07 -8.30; Si 1.88 -1.07 -8.30; Si 0.01 2.17 -8.30; Si -7.50 -4.33 0.79; Si 7.51 4.33 -0.77; Co -3.74 -2.15 -7.64; Co 7.49 4.33 1.51; Co 3.76 -2.16 -7.64; Co -7.50 -4.33 -1.51; Co 0.01 4.34 -7.64; C 0.01 0.01 8.94; C 6.71 2.32 5.56; C -6.70 -2.32 5.57; C -1.33 -0.45 8.94; C 1.08 -0.92 8.94; C 0.28 1.40 8.94; C -1.60 -1.85 8.94; C 0.81 -2.31 8.94; C -2.40 0.48 8.94; C 2.42 -0.45 8.94; C -0.80 2.33 8.94; C 1.62 1.87 8.94; C 5.90 4.64 5.56; C -5.89 -4.65 5.57; Si 0.01 -4.32 -8.30; Si -3.75 2.18 -8.30; Si 3.76 2.18 -8.30; C -0.53 -2.77 8.93; C -2.14 1.87 8.93; C 2.69 0.94 8.93; Si -5.62 -3.24 -6.88; Si -7.49 -4.32 -3.83; Si 5.64 3.26 -6.88; Co 5.64 1.09 -7.64; Co 3.76 4.35 -7.64; C 6.97 3.71 5.57; C -6.97 -3.72 5.57; C -2.94 -2.31 8.93; C 3.49 -1.38 8.93; C -3.75 0.01 8.94; C 1.88 -3.24 8.94; C -0.53 3.73 8.93; C 1.88 3.26 8.94; C -0.80 -4.17 8.94; C -4.01 -1.38 8.94; C -3.21 2.80 8.94; C 3.22 -2.77 8.94; C 4.03 1.40 8.94; C 0.81 4.19 8.94; Si -3.75 -4.32 -8.30; Si -5.62 -1.07 -8.30; C -3.21 -3.70 8.94; C 1.62 -4.63 8.94; C -4.82 0.94 8.94; C 4.83 -0.92 8.94; C -1.60 4.65 8.94; Si 7.52 4.35 -5.35; C 3.23 3.73 8.94; C -2.14 -4.63 8.93; C -2.94 4.19 8.93; C 5.10 0.48 8.93; C 4.30 2.80 8.94; C -5.35 -1.85 8.94; C -4.55 -4.17 8.94; C -5.62 -3.24 8.94; C 5.64 3.26 8.94; C 6.71 2.33 8.94; Co 7.52 4.35 -7.64; C 5.91 4.65 8.94; C -6.96 -3.70 8.94; Si -7.50 -4.32 -8.30"}, "run_times": ["r²SCAN+rVV10 stresses of the perfect crystal, for its lattice, in the DFT code (3 atoms): 8 s on 16 vCPUs (AMD EPYC).", "relaxations with the learned potential PET-OMAT, which propose the guest's sites, 3 runs (96 to 192 atoms): 27 to 126 s each on 16 vCPUs (AMD EPYC, Intel Xeon).", "r²SCAN+rVV10 relaxation, 8 runs (96 to 192 atoms): 94 to 3,690 s each on 8 vCPUs (AMD EPYC, Intel Xeon).", "r²SCAN+rVV10 single point, with a search for lower electronic states, in the DFT code (96 atoms): 682 s on 8 vCPUs (Intel Xeon).", "r²SCAN+rVV10 single point, with a search for lower electronic states, in the DFT code, 2 runs (96 to 192 atoms): 256 to 673 s each on 16 vCPUs (AMD EPYC).", "rev-vdW-DF2 stresses of the perfect crystal, for its lattice, in the DFT code (3 atoms): 11 s on 16 vCPUs (AMD EPYC).", "rev-vdW-DF2 single point, with a search for lower electronic states, in the DFT code, 2 runs (96 to 192 atoms): 178 to 715 s each on 16 vCPUs (Intel Xeon).", "rev-vdW-DF2 single point, with a search for lower electronic states, in the DFT code (96 atoms): 304 s on 8 vCPUs (AMD EPYC).", "RPBE+D4 stresses of the perfect crystal, for its lattice, in the DFT code (3 atoms): 8 s on 16 vCPUs (AMD EPYC).", "RPBE+D4 single point, with a search for lower electronic states, in the DFT code, 2 runs (96 to 192 atoms): 145 to 346 s each on 16 vCPUs (AMD EPYC, Intel Xeon).", "RPBE+D4 single point, with a search for lower electronic states, in the DFT code (96 atoms): 206 s on 8 vCPUs (AMD EPYC).", "r²SCAN+rVV10 relaxation, in which at least one calculation stopped for want of memory, 5 runs: 388 to 633 s each on 8 vCPUs (AMD EPYC, Intel Xeon).", "r²SCAN+rVV10 relaxation, 8 runs (192 atoms): 502 to 8,800 s each on 16 vCPUs (AMD EPYC, Intel Xeon).", "r²SCAN+rVV10 single point, with a search for lower electronic states, in the DFT code, 5 runs (192 atoms): 349 to 962 s each on 32 vCPUs (Intel Xeon).", "rev-vdW-DF2 single point, with a search for lower electronic states, in the DFT code, 2 runs (192 atoms): 21 to 27 s each on one H200.", "RPBE+D4 single point, with a search for lower electronic states, in the DFT code, 2 runs (192 atoms): 22 to 26 s each on one H200.", "r²SCAN+rVV10 single point, with a search for lower electronic states, in the DFT code (192 atoms): 79 s on one H200.", "r²SCAN+rVV10 single point, with a search for lower electronic states, in the DFT code (192 atoms): 51 s on one H100.", "rev-vdW-DF2 single point, with a search for lower electronic states, in the DFT code (192 atoms): 30 s on one H100.", "RPBE+D4 single point, with a search for lower electronic states, in the DFT code (192 atoms): 27 s on one H100."]}